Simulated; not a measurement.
{"material": "monolayer MoTe₂ on Ir(100)", "family": "contacts to monolayer semiconductors", "design": {"channel": "MoTe2", "contact": "Ir", "face": "(100)"}, "system": "monolayer MoTe₂ on Ir(100)", "channel": "MoTe₂", "contact": "Ir", "contact_structure": "fcc", "contact_face": "(100)", "method": "One unstrained sheet on a slab of the contact, relaxed in r²SCAN+rVV10 by our DFT code, with 0.1 eV of Gaussian smearing, from a structure that the learned potential PET-MAD had chosen and relaxed. The free sheet's HSE06 band edges, with spin–orbit shifts from r²SCAN in VASP, are placed by the electrostatic potential at the sheet's innermost atoms. The values are the cells' weighted mean.", "check_against_measurements": {"summary": "Against published spectra of 18 monolayers on clean conductors (such as those of Bruix et al.), hole barriers were 0.20 eV off (root mean square, and 0.64 at worst), and the change from one channel to another 0.13 eV off, while three monolayer transistors' electron barriers (Xing et al. and Liu et al.) were 0.16 to 0.63 eV under the calculated ones. The change from one contact to another is much less sure: in those spectra it was 0.23 eV off, no better than predicting no change (0.20), and in devices, mostly of thicker flakes that were calculated as one sheet, it was 0.34 eV off against 0.42, a gain that rests on one laboratory's series, with only 5 of 14 large calculated changes measured at half their size or more. One more measured contact gave no result, as its relaxation didn't settle. A later comparison, with one spectrum each of MoSSe, WSSe, PtTe₂, phosphorene, arsenene and PbI₂ (such as that of Sakano et al.), was worse: their hole barriers were 0.38 eV off (0.73 for phosphorene), and a change of channel 0.41 eV, against 0.73 for predicting none. Beyond those, only the dichalcogenides of Mo and W, PtSe₂, InSe and GaSe were compared. The other properties, the metallic compounds and most of the other contacts weren't.", "properties": {"electron barrier": {"bar": "missed, with an error of 0.23 eV in a change of contact in spectra, against 0.20 for predicting no change, though it met the bar in devices and, over all the spectra, for a change of channel", "least_change_taken_as_resolved": "0.45 eV"}, "hole barrier": {"bar": "missed, with an error of 0.23 eV in a change of contact in spectra, against 0.20 for predicting no change, though it met the bar in devices and, over all the spectra, for a change of channel", "least_change_taken_as_resolved": "0.45 eV"}}, "failed": {"a barrier's change between two contacts, against spectra": "an error in a change of 0.23 eV, against a bar of 0.40 and 0.20 for predicting no change, though it beat that against devices"}}, "limits": "This is an ideal, clean and static contact to an undoped sheet, unlike a metal that is evaporated straight onto one. The free sheet's edges are moved rigidly, which leaves out the contact's screening of the gap and the mixing of their states. Barriers read from transistors can be far lower. Only pure Fe, Co and Ni have spin, and no charge density wave is looked for. The sheet can shift one thin slab's work function by up to about 0.3 eV.", "caution": "Some of these results are doubtful; see the notes after them.", "definitions": "The electron barrier is the sheet's conduction edge less the Fermi level, and the hole barrier the Fermi level less its valence edge. The spacing is between the two facing planes of atoms. The work of separation parts the two without letting either relax.", "free_sheet": {"structure": "2H", "lattice_A": [3.539, 3.539], "ionisation_energy_eV": 5.079, "electron_affinity_eV": 3.703}, "values": {"electron_barrier_eV": 0.785, "hole_barrier_eV": 0.591, "work_function_of_slab_underside_eV": 5.752, "vacuum_level_change_on_adding_sheet_eV": -1.378, "rigid_work_of_separation_J_per_m2": 1.778, "spacing_between_outer_planes_A": 2.439}, "cells": [{"contact_thickness": "5 planes", "contact_strains": [0.0113, -0.0269], "area_A2": 108.45, "weight": 0.5, "values": {"electron_barrier_eV": 0.785, "hole_barrier_eV": 0.591, "work_function_of_slab_underside_eV": 5.771, "vacuum_level_change_on_adding_sheet_eV": -1.398, "rigid_work_of_separation_J_per_m2": 1.75, "spacing_between_outer_planes_A": 2.441}, "largest_force_eV_per_A": 0.024, "structure_from_learned_potential": {"cell_A": [[-0.0, 6.129, 0.0], [-17.694, 0.0, 0.0], [0.0, 0.0, 27.799]], "symbols": ["Mo", "Te", "Te", "Mo", "Te", "Te", "Mo", "Te", "Te", "Mo", "Te", "Te", "Mo", "Te", "Te", "Mo", "Te", "Te", "Mo", "Te", "Te", "Mo", "Te", "Te", "Mo", "Te", "Te", "Mo", "Te", "Te", "Ir", "Ir", "Ir", "Ir", "Ir", "Ir", "Ir", "Ir", "Ir", "Ir", "Ir", "Ir", "Ir", "Ir", "Ir", "Ir", "Ir", "Ir", "Ir", "Ir", "Ir", "Ir", "Ir", "Ir", "Ir", "Ir", "Ir", "Ir", "Ir", "Ir", "Ir", "Ir", "Ir", "Ir", "Ir", "Ir", "Ir", "Ir", "Ir", "Ir", "Ir", "Ir", "Ir", "Ir", "Ir", "Ir", "Ir", "Ir", "Ir", "Ir", "Ir", "Ir", "Ir", "Ir", "Ir", "Ir", "Ir", "Ir", "Ir", "Ir", "Ir", "Ir", "Ir", "Ir", "Ir", "Ir", "Ir", "Ir", "Ir", "Ir", "Ir", "Ir", "Ir", "Ir", "Ir"], "positions_A": [[-14.344, 5.008, 18.89], [-14.311, 7.061, 20.667], [-14.445, 7.069, 17.118], [-16.172, 8.057, 18.957], [-16.109, 10.138, 20.72], [-16.204, 10.108, 17.214], [-10.866, 5.012, 18.812], [-10.813, 7.086, 20.569], [-10.829, 7.055, 17.013], [-12.605, 8.129, 18.821], [-12.571, 10.123, 20.649], [-12.637, 10.138, 16.909], [-7.274, 5.095, 18.868], [-7.331, 7.102, 20.675], [-7.184, 7.147, 16.993], [-9.013, 8.124, 18.817], [-9.07, 10.158, 20.598], [-9.053, 10.185, 17.023], [-3.73, 5.045, 18.983], [-3.766, 7.107, 20.758], [-3.722, 7.106, 17.228], [-5.53, 8.129, 18.941], [-5.57, 10.182, 20.719], [-5.451, 10.169, 17.15], [-0.258, 5.047, 18.984], [-0.214, 7.072, 20.792], [-0.239, 7.064, 17.134], [-1.957, 8.126, 18.992], [-1.992, 10.149, 20.799], [-1.974, 10.168, 17.143], [-2.359, 4.907, 14.636], [-1.176, 2.455, 14.616], [0.004, -0.001, 14.63], [-4.72, 3.678, 14.644], [-3.535, 1.23, 14.666], [-8.247, 4.908, 14.612], [-7.083, 2.455, 14.611], [-5.902, -0.003, 14.616], [-10.614, 3.673, 14.625], [-9.435, 1.224, 14.611], [-14.153, 4.906, 14.592], [-12.976, 2.449, 14.59], [-11.809, 0.004, 14.625], [-16.518, 3.675, 14.666], [-15.331, 1.224, 14.631], [-1.769, 0.613, 12.755], [-0.59, 4.291, 12.755], [-17.104, 1.839, 12.755], [-4.129, 5.516, 12.755], [-2.949, 3.065, 12.755], [-7.667, 0.613, 12.755], [-6.488, 4.291, 12.755], [-5.308, 1.839, 12.755], [-10.027, 5.516, 12.755], [-8.847, 3.065, 12.755], [-13.565, 0.613, 12.755], [-12.386, 4.291, 12.755], [-11.206, 1.839, 12.755], [-15.925, 5.516, 12.755], [-14.745, 3.065, 12.755], [-1.18, 2.452, 10.8], [0.0, 0.0, 10.8], [-16.514, 3.678, 10.8], [-3.539, 1.226, 10.8], [-2.359, 4.904, 10.8], [-7.078, 2.452, 10.8], [-5.898, 0.0, 10.8], [-4.718, 3.678, 10.8], [-9.437, 1.226, 10.8], [-8.257, 4.904, 10.8], [-12.976, 2.452, 10.8], [-11.796, 0.0, 10.8], [-10.616, 3.678, 10.8], [-15.335, 1.226, 10.8], [-14.155, 4.904, 10.8], [-0.59, 4.291, 8.844], [-17.104, 1.839, 8.844], [-15.925, 5.516, 8.844], [-2.949, 3.065, 8.844], [-1.769, 0.613, 8.844], [-6.488, 4.291, 8.844], [-5.308, 1.839, 8.844], [-4.129, 5.516, 8.844], [-8.847, 3.065, 8.844], [-7.667, 0.613, 8.844], [-12.386, 4.291, 8.844], [-11.206, 1.839, 8.844], [-10.027, 5.516, 8.844], [-14.745, 3.065, 8.844], [-13.565, 0.613, 8.844], [0.0, 0.0, 7.0], [-16.514, 3.678, 7.0], [-15.335, 1.226, 7.0], [-2.359, 4.904, 7.0], [-1.18, 2.452, 7.0], [-5.898, 0.0, 7.0], [-4.718, 3.678, 7.0], [-3.539, 1.226, 7.0], [-8.257, 4.904, 7.0], [-7.078, 2.452, 7.0], [-11.796, 0.0, 7.0], [-10.616, 3.678, 7.0], [-9.437, 1.226, 7.0], [-14.155, 4.904, 7.0], [-12.976, 2.452, 7.0]]}, "structure_after_dft": {"cell_A": [[-0.0, 6.129, 0.0], [-17.694, 0.0, 0.0], [0.0, 0.0, 27.799]], "symbols": ["Mo", "Te", "Te", "Mo", "Te", "Te", "Mo", "Te", "Te", "Mo", "Te", "Te", "Mo", "Te", "Te", "Mo", "Te", "Te", "Mo", "Te", "Te", "Mo", "Te", "Te", "Mo", "Te", "Te", "Mo", "Te", "Te", "Ir", "Ir", "Ir", "Ir", "Ir", "Ir", "Ir", "Ir", "Ir", "Ir", "Ir", "Ir", "Ir", "Ir", "Ir", "Ir", "Ir", "Ir", "Ir", "Ir", "Ir", "Ir", "Ir", "Ir", "Ir", "Ir", "Ir", "Ir", "Ir", "Ir", "Ir", "Ir", "Ir", "Ir", "Ir", "Ir", "Ir", "Ir", "Ir", "Ir", "Ir", "Ir", "Ir", "Ir", "Ir", "Ir", "Ir", "Ir", "Ir", "Ir", "Ir", "Ir", "Ir", "Ir", "Ir", "Ir", "Ir", "Ir", "Ir", "Ir", "Ir", "Ir", "Ir", "Ir", "Ir", "Ir", "Ir", "Ir", "Ir", "Ir", "Ir", "Ir", "Ir", "Ir", "Ir"], "positions_A": [[-14.348, 5.002, 18.804], [-14.328, 7.06, 20.593], [-14.498, 7.081, 17.082], [-16.235, 8.022, 18.916], [-16.126, 10.136, 20.642], [-16.255, 10.098, 17.199], [-10.882, 5.004, 18.742], [-10.823, 7.094, 20.48], [-10.805, 7.071, 16.98], [-12.629, 8.148, 18.736], [-12.585, 10.124, 20.587], [-12.631, 10.152, 16.82], [-7.241, 5.14, 18.838], [-7.338, 7.121, 20.68], [-7.166, 7.152, 16.932], [-8.962, 8.129, 18.767], [-9.076, 10.182, 20.54], [-9.01, 10.215, 17.01], [-3.735, 5.017, 18.959], [-3.784, 7.111, 20.708], [-3.731, 7.109, 17.228], [-5.572, 8.135, 18.912], [-5.574, 10.186, 20.703], [-5.443, 10.169, 17.125], [-0.313, 5.063, 18.953], [-0.236, 7.068, 20.788], [-0.282, 7.055, 17.1], [-1.947, 8.139, 18.965], [-2.005, 10.15, 20.793], [-2.002, 10.167, 17.118], [-2.355, 4.906, 14.622], [-1.172, 2.459, 14.598], [0.008, 0.005, 14.618], [-4.719, 3.678, 14.633], [-3.534, 1.225, 14.665], [-8.257, 4.902, 14.617], [-7.085, 2.453, 14.599], [-5.908, 0.004, 14.602], [-10.624, 3.671, 14.614], [-9.444, 1.226, 14.616], [-14.146, 4.902, 14.583], [-12.974, 2.447, 14.588], [-11.808, -0.002, 14.625], [-16.507, 3.683, 14.66], [-15.328, 1.226, 14.626], [-1.769, 0.613, 12.756], [-0.59, 4.291, 12.756], [-17.104, 1.839, 12.756], [-4.129, 5.516, 12.756], [-2.949, 3.065, 12.756], [-7.667, 0.613, 12.756], [-6.488, 4.291, 12.756], [-5.308, 1.839, 12.756], [-10.027, 5.516, 12.756], [-8.847, 3.065, 12.756], [-13.565, 0.613, 12.756], [-12.386, 4.291, 12.756], [-11.206, 1.839, 12.756], [-15.925, 5.516, 12.756], [-14.745, 3.065, 12.756], [-1.18, 2.452, 10.815], [0.0, 0.0, 10.815], [-16.514, 3.678, 10.815], [-3.539, 1.226, 10.815], [-2.359, 4.904, 10.815], [-7.078, 2.452, 10.815], [-5.898, 0.0, 10.815], [-4.718, 3.678, 10.815], [-9.437, 1.226, 10.815], [-8.257, 4.904, 10.815], [-12.976, 2.452, 10.815], [-11.796, 0.0, 10.815], [-10.616, 3.678, 10.815], [-15.335, 1.226, 10.815], [-14.155, 4.904, 10.815], [-0.59, 4.291, 8.858], [-17.104, 1.839, 8.858], [-15.925, 5.516, 8.858], [-2.949, 3.065, 8.858], [-1.769, 0.613, 8.858], [-6.488, 4.291, 8.858], [-5.308, 1.839, 8.858], [-4.129, 5.516, 8.858], [-8.847, 3.065, 8.858], [-7.667, 0.613, 8.858], [-12.386, 4.291, 8.858], [-11.206, 1.839, 8.858], [-10.027, 5.516, 8.858], [-14.745, 3.065, 8.858], [-13.565, 0.613, 8.858], [0.0, 0.0, 7.03], [-16.514, 3.678, 7.03], [-15.335, 1.226, 7.03], [-2.359, 4.904, 7.03], [-1.18, 2.452, 7.03], [-5.898, 0.0, 7.03], [-4.718, 3.678, 7.03], [-3.539, 1.226, 7.03], [-8.257, 4.904, 7.03], [-7.078, 2.452, 7.03], [-11.796, 0.0, 7.03], [-10.616, 3.678, 7.03], [-9.437, 1.226, 7.03], [-14.155, 4.904, 7.03], [-12.976, 2.452, 7.03]]}}, {"contact_thickness": "6 planes", "contact_strains": [0.0113, -0.0269], "area_A2": 108.45, "weight": 0.5, "values": {"electron_barrier_eV": 0.786, "hole_barrier_eV": 0.59, "work_function_of_slab_underside_eV": 5.732, "vacuum_level_change_on_adding_sheet_eV": -1.357, "rigid_work_of_separation_J_per_m2": 1.806, "spacing_between_outer_planes_A": 2.436}, "largest_force_eV_per_A": 0.017, "structure_from_learned_potential": {"cell_A": [[-0.0, 6.129, 0.0], [-17.694, 0.0, 0.0], [0.0, 0.0, 29.737]], "symbols": ["Mo", "Te", "Te", "Mo", "Te", "Te", "Mo", "Te", "Te", "Mo", "Te", "Te", "Mo", "Te", "Te", "Mo", "Te", "Te", "Mo", "Te", "Te", "Mo", "Te", "Te", "Mo", "Te", "Te", "Mo", "Te", "Te", "Ir", "Ir", "Ir", "Ir", "Ir", "Ir", "Ir", "Ir", "Ir", "Ir", "Ir", "Ir", "Ir", "Ir", "Ir", "Ir", "Ir", "Ir", "Ir", "Ir", "Ir", "Ir", "Ir", "Ir", "Ir", "Ir", "Ir", "Ir", "Ir", "Ir", "Ir", "Ir", "Ir", "Ir", "Ir", "Ir", "Ir", "Ir", "Ir", "Ir", "Ir", "Ir", "Ir", "Ir", "Ir", "Ir", "Ir", "Ir", "Ir", "Ir", "Ir", "Ir", "Ir", "Ir", "Ir", "Ir", "Ir", "Ir", "Ir", "Ir", "Ir", "Ir", "Ir", "Ir", "Ir", "Ir", "Ir", "Ir", "Ir", "Ir", "Ir", "Ir", "Ir", "Ir", "Ir", "Ir", "Ir", "Ir", "Ir", "Ir", "Ir", "Ir", "Ir", "Ir", "Ir", "Ir", "Ir", "Ir", "Ir", "Ir"], "positions_A": [[-23.849, 5.099, 20.924], [-23.809, 7.118, 22.737], [-23.836, 7.114, 19.063], [-25.552, 8.166, 20.934], [-25.585, 10.196, 22.737], [-25.574, 10.216, 19.099], [-20.244, 5.046, 20.83], [-20.211, 7.107, 22.601], [-20.345, 7.115, 19.068], [-22.081, 8.106, 20.897], [-22.011, 10.184, 22.661], [-22.107, 10.154, 19.152], [-16.77, 5.062, 20.755], [-16.716, 7.127, 22.52], [-16.727, 7.097, 18.948], [-18.493, 8.175, 20.762], [-18.471, 10.168, 22.591], [-18.534, 10.183, 18.843], [-13.169, 5.138, 20.815], [-13.231, 7.147, 22.62], [-13.086, 7.192, 18.946], [-14.923, 8.16, 20.764], [-14.973, 10.202, 22.54], [-14.952, 10.226, 18.976], [-9.636, 5.094, 20.93], [-9.666, 7.155, 22.706], [-9.625, 7.15, 19.173], [-11.429, 8.178, 20.888], [-11.47, 10.228, 22.668], [-11.35, 10.216, 19.089], [-2.359, 4.905, 16.534], [-1.181, 2.451, 16.533], [-0.014, 0.005, 16.568], [-4.723, 3.675, 16.605], [-3.534, 1.222, 16.576], [-8.256, 4.905, 16.582], [-7.074, 2.454, 16.559], [-5.894, -0.001, 16.57], [-10.62, 3.678, 16.586], [-9.434, 1.229, 16.607], [-14.146, 4.908, 16.556], [-12.982, 2.454, 16.554], [-11.801, -0.003, 16.56], [-16.512, 3.674, 16.568], [-15.333, 1.225, 16.554], [-1.769, 0.613, 14.696], [-0.59, 4.291, 14.696], [-17.104, 1.839, 14.696], [-4.129, 5.516, 14.696], [-2.949, 3.065, 14.696], [-7.667, 0.613, 14.696], [-6.488, 4.291, 14.696], [-5.308, 1.839, 14.696], [-10.027, 5.516, 14.696], [-8.847, 3.065, 14.696], [-13.565, 0.613, 14.696], [-12.386, 4.291, 14.696], [-11.206, 1.839, 14.696], [-15.925, 5.516, 14.696], [-14.745, 3.065, 14.696], [-1.18, 2.452, 12.753], [0.0, 0.0, 12.753], [-16.514, 3.678, 12.753], [-3.539, 1.226, 12.753], [-2.359, 4.904, 12.753], [-7.078, 2.452, 12.753], [-5.898, 0.0, 12.753], [-4.718, 3.678, 12.753], [-9.437, 1.226, 12.753], [-8.257, 4.904, 12.753], [-12.976, 2.452, 12.753], [-11.796, 0.0, 12.753], [-10.616, 3.678, 12.753], [-15.335, 1.226, 12.753], [-14.155, 4.904, 12.753], [-0.59, 4.291, 10.792], [-17.104, 1.839, 10.792], [-15.925, 5.516, 10.792], [-2.949, 3.065, 10.792], [-1.769, 0.613, 10.792], [-6.488, 4.291, 10.792], [-5.308, 1.839, 10.792], [-4.129, 5.516, 10.792], [-8.847, 3.065, 10.792], [-7.667, 0.613, 10.792], [-12.386, 4.291, 10.792], [-11.206, 1.839, 10.792], [-10.027, 5.516, 10.792], [-14.745, 3.065, 10.792], [-13.565, 0.613, 10.792], [0.0, 0.0, 8.846], [-16.514, 3.678, 8.846], [-15.335, 1.226, 8.846], [-2.359, 4.904, 8.846], [-1.18, 2.452, 8.846], [-5.898, 0.0, 8.846], [-4.718, 3.678, 8.846], [-3.539, 1.226, 8.846], [-8.257, 4.904, 8.846], [-7.078, 2.452, 8.846], [-11.796, 0.0, 8.846], [-10.616, 3.678, 8.846], [-9.437, 1.226, 8.846], [-14.155, 4.904, 8.846], [-12.976, 2.452, 8.846], [-17.104, 1.839, 7.0], [-15.925, 5.516, 7.0], [-14.745, 3.065, 7.0], [-1.769, 0.613, 7.0], [-0.59, 4.291, 7.0], [-5.308, 1.839, 7.0], [-4.129, 5.516, 7.0], [-2.949, 3.065, 7.0], [-7.667, 0.613, 7.0], [-6.488, 4.291, 7.0], [-11.206, 1.839, 7.0], [-10.027, 5.516, 7.0], [-8.847, 3.065, 7.0], [-13.565, 0.613, 7.0], [-12.386, 4.291, 7.0]]}, "structure_after_dft": {"cell_A": [[-0.0, 6.129, 0.0], [-17.694, 0.0, 0.0], [0.0, 0.0, 29.737]], "symbols": ["Mo", "Te", "Te", "Mo", "Te", "Te", "Mo", "Te", "Te", "Mo", "Te", "Te", "Mo", "Te", "Te", "Mo", "Te", "Te", "Mo", "Te", "Te", "Mo", "Te", "Te", "Mo", "Te", "Te", "Mo", "Te", "Te", "Ir", "Ir", "Ir", "Ir", "Ir", "Ir", "Ir", "Ir", "Ir", "Ir", "Ir", "Ir", "Ir", "Ir", "Ir", "Ir", "Ir", "Ir", "Ir", "Ir", "Ir", "Ir", "Ir", "Ir", "Ir", "Ir", "Ir", "Ir", "Ir", "Ir", "Ir", "Ir", "Ir", "Ir", "Ir", "Ir", "Ir", "Ir", "Ir", "Ir", "Ir", "Ir", "Ir", "Ir", "Ir", "Ir", "Ir", "Ir", "Ir", "Ir", "Ir", "Ir", "Ir", "Ir", "Ir", "Ir", "Ir", "Ir", "Ir", "Ir", "Ir", "Ir", "Ir", "Ir", "Ir", "Ir", "Ir", "Ir", "Ir", "Ir", "Ir", "Ir", "Ir", "Ir", "Ir", "Ir", "Ir", "Ir", "Ir", "Ir", "Ir", "Ir", "Ir", "Ir", "Ir", "Ir", "Ir", "Ir", "Ir", "Ir"], "positions_A": [[-23.897, 5.118, 20.883], [-23.819, 7.116, 22.726], [-23.876, 7.107, 19.018], [-25.529, 8.183, 20.9], [-25.586, 10.198, 22.725], [-25.593, 10.215, 19.061], [-20.237, 5.042, 20.725], [-20.216, 7.109, 22.504], [-20.393, 7.13, 19.017], [-22.14, 8.071, 20.843], [-22.015, 10.184, 22.569], [-22.152, 10.144, 19.125], [-16.777, 5.066, 20.672], [-16.719, 7.142, 22.422], [-16.679, 7.122, 18.901], [-18.502, 8.199, 20.655], [-18.477, 10.171, 22.51], [-18.507, 10.207, 18.73], [-13.113, 5.194, 20.784], [-13.226, 7.172, 22.628], [-13.051, 7.204, 18.88], [-14.854, 8.164, 20.712], [-14.969, 10.233, 22.468], [-14.886, 10.264, 18.966], [-9.635, 5.058, 20.9], [-9.675, 7.158, 22.643], [-9.628, 7.154, 19.171], [-11.466, 8.194, 20.855], [-11.463, 10.235, 22.656], [-11.332, 10.219, 19.055], [-2.351, 4.9, 16.521], [-1.179, 2.446, 16.524], [-0.013, 0.002, 16.563], [-4.711, 3.68, 16.596], [-3.531, 1.224, 16.566], [-8.252, 4.907, 16.565], [-7.069, 2.457, 16.543], [-5.89, 0.004, 16.552], [-10.618, 3.679, 16.571], [-9.433, 1.224, 16.609], [-14.156, 4.9, 16.555], [-12.982, 2.456, 16.535], [-11.806, 0.006, 16.544], [-16.523, 3.672, 16.553], [-15.341, 1.226, 16.552], [-1.769, 0.613, 14.688], [-0.59, 4.291, 14.688], [-17.104, 1.839, 14.688], [-4.129, 5.516, 14.688], [-2.949, 3.065, 14.688], [-7.667, 0.613, 14.688], [-6.488, 4.291, 14.688], [-5.308, 1.839, 14.688], [-10.027, 5.516, 14.688], [-8.847, 3.065, 14.688], [-13.565, 0.613, 14.688], [-12.386, 4.291, 14.688], [-11.206, 1.839, 14.688], [-15.925, 5.516, 14.688], [-14.745, 3.065, 14.688], [-1.18, 2.452, 12.756], [0.0, 0.0, 12.756], [-16.514, 3.678, 12.756], [-3.539, 1.226, 12.756], [-2.359, 4.904, 12.756], [-7.078, 2.452, 12.756], [-5.898, 0.0, 12.756], [-4.718, 3.678, 12.756], [-9.437, 1.226, 12.756], [-8.257, 4.904, 12.756], [-12.976, 2.452, 12.756], [-11.796, 0.0, 12.756], [-10.616, 3.678, 12.756], [-15.335, 1.226, 12.756], [-14.155, 4.904, 12.756], [-0.59, 4.291, 10.815], [-17.104, 1.839, 10.815], [-15.925, 5.516, 10.815], [-2.949, 3.065, 10.815], [-1.769, 0.613, 10.815], [-6.488, 4.291, 10.815], [-5.308, 1.839, 10.815], [-4.129, 5.516, 10.815], [-8.847, 3.065, 10.815], [-7.667, 0.613, 10.815], [-12.386, 4.291, 10.815], [-11.206, 1.839, 10.815], [-10.027, 5.516, 10.815], [-14.745, 3.065, 10.815], [-13.565, 0.613, 10.815], [0.0, 0.0, 8.872], [-16.514, 3.678, 8.872], [-15.335, 1.226, 8.872], [-2.359, 4.904, 8.872], [-1.18, 2.452, 8.872], [-5.898, 0.0, 8.872], [-4.718, 3.678, 8.872], [-3.539, 1.226, 8.872], [-8.257, 4.904, 8.872], [-7.078, 2.452, 8.872], [-11.796, 0.0, 8.872], [-10.616, 3.678, 8.872], [-9.437, 1.226, 8.872], [-14.155, 4.904, 8.872], [-12.976, 2.452, 8.872], [-17.104, 1.839, 7.04], [-15.925, 5.516, 7.04], [-14.745, 3.065, 7.04], [-1.769, 0.613, 7.04], [-0.59, 4.291, 7.04], [-5.308, 1.839, 7.04], [-4.129, 5.516, 7.04], [-2.949, 3.065, 7.04], [-7.667, 0.613, 7.04], [-6.488, 4.291, 7.04], [-11.206, 1.839, 7.04], [-10.027, 5.516, 7.04], [-8.847, 3.065, 7.04], [-13.565, 0.613, 7.04], [-12.386, 4.291, 7.04]]}}], "notes_on_the_results": {"notes": ["the sheet is chemically bound, by over 1 J/m², so mixed states may lie in its gap, and the barriers only say where the free sheet's edges would lie"]}, "run_times": ["starting structure from the learned potential PET-MAD, 2 runs (105 to 120 atoms): 66 to 111 s each on 16 vCPUs (AMD EPYC, Intel Xeon).", "r²SCAN+rVV10 relaxation in our DFT code, 2 runs (105 to 120 atoms): 507 to 884 s each on 60 vCPUs (AMD EPYC).", "r²SCAN+rVV10 single point in our DFT code, 2 runs (105 to 120 atoms): 179 to 207 s each on 60 vCPUs (AMD EPYC).", "r²SCAN+rVV10 single points on the whole and its two parts in our DFT code, 2 runs (105 to 120 atoms): 150 to 232 s each on 60 vCPUs (AMD EPYC)."]}